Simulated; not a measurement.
{"formula": "Ca3Ni3In", "space_group": "Cmcm", "property": "electric field gradients and quadrupole couplings", "method": {"name": "r²SCAN", "program": "our DFT code", "known_error": "In our tests on 74 crystals, 83 quadrupole couplings of various elements lay typically 10% from the measured ones, and within 25% four times in five, though small ones can be far off."}, "notes": ["The gradients are for atoms at rest. Vzz is the tensor's principal value of largest size. A coupling is the size of eQVzz/h, for the isotope's tabulated quadrupole moment Q (Stone, IAEA, INDC(NDS)-0833, 2021). A site's number counts its element's sites in the structure's order.", "Spin–orbit coupling is left out, which can move the gradients at and beside In. In our tests it moved some heavy elements' by next to nothing, and Bi's in Bi₂Se₃ by over half."], "caution": "Some of these results are doubtful; see the notes after them.", "values": {"sites": {"Ca1": {"Vzz_1e21_V_per_m2": 1.3, "asymmetry": 0.62, "isotope": "43Ca", "quadrupole_coupling_size_MHz": 1.29, "highest_NQR_line_MHz": 0.265}, "Ca2": {"Vzz_1e21_V_per_m2": 2.52, "asymmetry": 0.6, "isotope": "43Ca", "quadrupole_coupling_size_MHz": 2.48, "highest_NQR_line_MHz": 0.512}, "Ni1": {"Vzz_1e21_V_per_m2": -0.4, "asymmetry": 0.52, "isotope": "61Ni", "quadrupole_coupling_size_MHz": 1.56, "highest_NQR_line_MHz": 0.814}, "Ni2": {"Vzz_1e21_V_per_m2": 1.19, "asymmetry": 0.12, "isotope": "61Ni", "quadrupole_coupling_size_MHz": 4.67, "highest_NQR_line_MHz": 2.34}, "In": {"Vzz_1e21_V_per_m2": 15.9, "asymmetry": 0.39, "Vzz_axis": "at 90° to its shortest bond (to Ni)", "isotope": "115In", "quadrupole_coupling_size_MHz": 297, "highest_NQR_line_MHz": 49.0}}}, "structure": {"cell": {"a": 4.265, "b": 10.434, "c": 13.269}, "sites": [["Ca", "4c", 0, 0.0002, 0.25], ["Ca", "8f", 0, 0.2857, 0.107], ["Ni", "4c", 0, 0.6844, 0.25], ["Ni", "8f", 0, 0.4218, 0.5951], ["In", "4a", 0, 0, 0]], "relaxed_in": "r²SCAN", "starting_structure": "a calculated one from the Alexandria database"}, "ground_state": {"method": "r²SCAN", "program": "our DFT code", "energy_above_hull_meV_per_atom": 57, "magnetic_order": "none"}, "notes_on_the_results": {"notes": ["By Löwdin's projections, In's p orbital along the axis of Vzz holds 0.87 electrons, and the two across it 0.91 each on average. These counts move charge from anions to cations, so they compare only between sites with like neighbours, and to about 0.03 electron. In our tests an imbalance of under 0.2 electron followed the gradient poorly.", "The gradient at Ni1 and Ni2 is less sure than the known error says. In our repeats of gradients over 0.3 × 10²¹ V/m² that passed our other checks, our DFT code's and VASP's sizes differed by over a quarter at 17 of 48 sites of Ni and 12 of 44 of Ir, against 4% of all others.", "At Ca1, Ca2, Ni1 and Ni2, a coarser mesh of k-points may change the gradient by up to a quarter, or by 0.04 × 10²¹ V/m² where it is small."]}, "run_times": {"this_property": ["Our DFT code, r²SCAN single point with electric field gradients, 2 runs (14 atoms): 12 s (324 k-points) and 30 s (648 k-points) on 16 vCPUs (AMD EPYC).", "Our DFT code, r²SCAN single point (14 atoms, 324 k-points): 23 s on 16 vCPUs (AMD EPYC).", "Together these used 17 vCPU-minutes."]}}